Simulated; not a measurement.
{"formula": "Ag2HgSiSe3S", "space_group": "Cm", "property": "second-order optical susceptibility", "method": {"name": "r²SCAN perturbation theory to third order, for the electrons at low frequency with the ions held, on the structure from r²SCAN+rVV10", "program": "The DFT code, with our own scripts for the figures over directions", "known_error": "In our tests on CdTe, ZnGeP₂, GaAs and ZnO, whose gaps in r²SCAN are under 1.5 eV, the largest entries were 1.2, 1.2, 1.35 and 3.2 times those measured with infrared light (ZnO's by Zu et al., arXiv:2304.14532), and a smaller entry was far rougher."}, "notes": ["The response has local fields but no excitons, and keeps r²SCAN's own gap, which is about 0.7 eV on its k-mesh, though a mesh can miss the band edges.", "d is half of χ⁽²⁾, in Voigt's notation with x along a, y along b and z normal to both. Symmetry, and Kleinman's at low frequency, gives the entries that aren't listed, and all change sign in the inverted crystal.", "A powder's d is Kurtz and Perry's root mean square over orientations, which ignores phase matching. The largest d is a size, without its sign.", "The tests that give the known error had no compound of Hg.", "The values leave out spin–orbit coupling.", "The remaining notes are on the crystal's structure and ground state.", "r²SCAN+rVV10 puts Cu's and Ag's filled d levels too high, so such a compound's gap is typically 0.6 to 1.1 eV too narrow, and can close."], "caution": "The crystal's structure or ground state is in some doubt; see the notes after the results.", "structure": {"cell": {"a": 8.233, "b": 8.092, "c": 7.083, "beta": 124.71}, "sites": [["Ag", "4b", 0, 0.2216, 0], ["Hg", "2a", 0.5828, 0, 0.5001], ["Si", "2a", 1.0372, 0, 0.4786], ["Se", "2a", 0.6978, 0, 0.2221], ["Se", "4b", 0.1248, 0.2211, 0.7218], ["S", "2a", 0.1646, 0, 0.2918]], "relaxed_in": "r²SCAN+rVV10", "starting_structure": "a calculated one from the Open Quantum Materials Database"}, "values": {"powder_d_pm_per_V": 60.6, "largest_d_with_pump_and_harmonic_polarised_alike_pm_per_V": 123, "light_polarised_for_that_d": "at θ = 48° from z and φ = 0° from x", "d_pm_per_V": {"d13": -62.6, "d11": -60.4, "d32": 31.3, "d31": -31.3, "d12": -10.1, "d33": -4.92}, "refractive_indices_for_light_polarised": {"at θ = 33° from z and φ = 0° from x": 2.732, "at θ = 57° from z and φ = 180° from x": 2.811, "along b": 2.994}, "miller_ratio_pm_per_V": 0.169}, "ground_state": {"method": "r²SCAN+rVV10", "program": "dft", "energy_above_hull_meV_per_atom": 42, "magnetic_order": "none"}, "notes_on_the_results": {"notes": ["Miller's ratio is the powder's d over the cube of the mean linear susceptibility. The run bounds its own numerical error at 0.13 pm/V in an entry of d.", "The remaining notes are on the crystal's structure and ground state.", "The crystal's relaxation moved far from the starting structure."]}, "run_times": {"this_property": ["r²SCAN DFPT Raman tensors and χ⁽²⁾ with their ground state (8 atoms, 4×4×4 k-mesh, 567-point k-mesh for the density and further k-points of its own for the field's response): 25 min on 16 vCPUs (AMD EPYC)."]}}